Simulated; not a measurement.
{"formula": "PtGeSe", "space_group": "Pca2_1", "property": "point defect", "of": {"defect": "S on Se's site"}, "method": {"name": "HSE06 supercell at one k-point, with the atoms held where r²SCAN left them after a search in PBEsol, and corrected for its size", "program": "VASP 6.6.1, with our DFT code for the band gap and the permittivities, and pydefect 0.10.1 for the correction", "known_error": "This sort of defect wasn't checked systematically, but donors' levels deeper than 0.1 eV were 0.3 eV from measured ones on average, and anion vacancies' 0.5 eV."}, "notes": ["Charges from +2 to −2 were calculated, in a supercell of 48 atoms whose images lie 10.5 Å apart. There, at one mean-value k-point, away from Γ, VASP relaxed 13 defect structures with PBEsol, and then, with r²SCAN, the best at each charge that the defect held. A relaxation stops, often at its first step in the second functional, once it is predicted to gain under 4 meV more in the first or 8 meV in the second, and that gain is counted. One that runs out of steps may have up to 50 meV left. The size correction (after Kumagai and Oba) uses a static permittivity of 23 to 26 by axis.", "VASP then ran HSE06 on one of the defect's structures and on the perfect cell, with the atoms held. Those are the states that were stable in r²SCAN or might become so, and the hybrid hasn't tested any other charge. The valence-band top is the perfect cell's highest level, moved by r²SCAN's step from its k-point to the true top, and the gap of 0.9 eV is HSE06's by our DFT code. These values leave out spin–orbit coupling, which hardly changes the ground state's gap.", "An electron that might trap itself beside it wasn't sought. Only the nearest neighbours are listed, so longer bonds may be left out."], "structure": {"cell": {"a": 6.054, "b": 6.111, "c": 6.025}, "sites": [["Pt", "4a", -0.0095, 0.2605, 0], ["Ge", "4a", 0.1177, 0.6253, 0.1212], ["Se", "4a", 0.1166, 0.1368, 0.3886]], "relaxed_in": "r²SCAN", "starting_structure": "a measured one from the Crystallography Open Database"}, "values": {"host_band_gap_eV": 0.85, "stable_charges": [0], "transition_levels": []}, "ground_state": {"method": "r²SCAN", "program": "our DFT code", "energy_above_hull_meV_per_atom": 0, "magnetic_order": "none"}, "notes_on_the_results": {"notes": ["The defect is neutral at every Fermi level, with no level found in the gap. No positive state was found to be stable in the gap. No negative state was found to be stable in the gap.", "Counting from the valence-band top, the study from r²SCAN's energies, in the same gap, has no level in the gap.", "At a charge of 0, it has 1 Ge at 2.39 Å and 3 Pt at 2.51 to 2.56 Å, where Se had 1 Ge at 2.47 Å and 3 Pt at 2.58 to 2.60 Å.", "The remaining notes are on the crystal's structure and ground state.", "At its size, the gap in r²SCAN is typically 20 to 40% too narrow, by our tests, and can be under half the real one."]}, "run_times": {"this_property": ["Our DFT code, HSE06 single point with band energies (12 atoms, 5×5×5 k-mesh, bands at 6 k-points): 4.4 min on 16 vCPUs (AMD EPYC).", "Our DFT code, HSE06 single point (12 atoms, 5×5×5 k-mesh): 2.8 min on 16 vCPUs (AMD EPYC).", "Our DFT code, r²SCAN single point with band energies (12 atoms, 5×5×5 k-mesh, bands at 4 k-points): 18 s on 4 vCPUs (AMD EPYC).", "Our DFT code, r²SCAN DFPT Γ-point phonons, permittivity and Born charges with their ground state (12 atoms, 96 k-points, 8×8×8 k-mesh for the density and further k-points of its own for the field's response): 3.2 min on 16 vCPUs (AMD EPYC).", "pydefect, finite-size charge corrections, 12 runs: 2 to 3 s each on 4 vCPUs (AMD EPYC), summing to 25 s.", "Its runs, timed or not, include those on the perfect crystal, and the semilocal search for the defect's structures."]}}